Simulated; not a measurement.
{"what": "The passage of one Ti atom through monolayer 1H-MoS₂ with no defect, at 6% biaxial tension.", "series": ["Metals through monolayer 1H-MoS₂ with no defect, at 6% biaxial tension (the metal changes)", "Ti through monolayer 1H-MoS₂ with no defect, under biaxial tension (the strain changes)"], "method": "Plane-wave PAW DFT in our DFT code, with a smooth cutoff about 450 eV, Gaussian smearing of 0.01 eV, a dipole correction and a search for lower electronic states at each minimum and top. Structures, and every value that names no other method, are from r²SCAN+rVV10 on Γ alone, at its own lattice constant. The values of HSE06+rVV10, rev-vdW-DF2, RPBE are single points at those structures, and not their own minima or saddles. HSE06's rVV10 has our DFT code's own fitted damping. RPBE has no dispersion. Each value under energies includes the change that r²SCAN+rVV10 gave on a Γ-centred 3×3 k-mesh. The periodic cell is neutral, with one guest, and the sheet free-standing, with no substrate, metal film or field. Energies are static, with no zero-point or thermal terms, and with collinear spin and no spin–orbit coupling.", "search": "The learned potential PET-MAD-S 1.6 proposed the structures: it dropped the atom on up to ten spots of each face (or of one, where they're alike) and put it at 16 random places in the sheet, all within 2.5 Å of the cell's middle, and relaxed 7 ways through, of which 2 had their minima relaxed in DFT. The minima and tops given here were then relaxed in r²SCAN+rVV10, with every atom free and the cell fixed, the tops by a climbing elastic band. The atom was also dropped on any of the usual sites that those lacked in r²SCAN+rVV10 itself. The path is the lowest over all those hops, which may be joined through copies by symmetry. Hops that looked far lower than the highest weren't climbed. No path was tried on which the atom stays behind in place of one of the sheet's, so a lower route may exist. Bands were split at their relaxed dips, which then count as stops.", "lab_check": "The barriers are unchecked, as we found no measured one for a metal's passage through a known opening. Against related measurements, mostly on supported sheets or bulk crystals, r²SCAN+rVV10 missed two of our marks. Taking a top under the free atom's energy plus 0.3 eV as passable, it gave 4 of 5 reported outcomes (3 of them inferred with DFT's help), but not the only one that was blocked, Au at bilayer silica. For K on graphene it gave a binding 46% (0.46 eV) stronger, and a height just over 7% lower, than those on graphite, against marks of 25% and 7%. It met our marks on 6 bond lengths in graphene's holes (1.2% off on average; 4 are EXAFS fits of N-doped carbon powders) and on adatoms' sites and magnetism (5 of 6 right, but not Co's site).", "known_errors": "The search can miss a lower path or minimum. A second one, with other random starts and twice the effort, moved 5 of 58 random cases' barriers by over 0.1 eV: one down by 0.4 eV (53%), and four up by 8 to 14%. Another learned potential led DFT to a barrier over 0.1 eV lower in 2 of 27 (by 4 to 5%), and to such a deeper minimum in 1 of 28 (by 7% of its binding). Cells about twice as large moved 10 barriers by 0.05 eV on average (1.5% of their mean, but 45% of the smallest), and their binding energies by up to 7%, though the cases that depend most on the k-mesh weren't among them. In 4 cases VASP, on the same structures, differed by up to 0.02 eV in the barrier (at most 8%) and up to 0.13 eV in the binding energy (29% of that one).", "definitions": "A minimum counts if the guest has pulled none of the sheet's atoms from its place, or else only where no other was found. A landing is the lowest such one that an atom dropped from that side relaxed into, which can lie within the sheet, or at which the proposed paths stopped at over 2.1 Å from the middle on that side, if the way from there has the same top. A barrier is the path's top over that landing, so it leaves out the energy to get away again afterwards. The binding energy is the free atom's and the empty sheet's, less that of the deepest minimum that counts, which needn't lie on the path. A height is over the sheet's middle plane, as that lies about the atom. The solid metal is hcp Ti.", "doubts": ["Some of these results are doubtful; see the notes after them."], "empty_sheet": {"cell": "Mo27S54", "unstrained_lattice_constant_A": 3.172, "faces_are_alike": true, "widest_straight_channel_radius_to_the_nuclei_A": 1.94, "cell_moment_muB": {"r²SCAN+rVV10": 0.0, "HSE06+rVV10": 0.0, "rev-vdW-DF2": 0.0, "RPBE": 0.0}, "highest_filled_and_lowest_empty_level_from_the_upper_vacuum_eV": {"r²SCAN+rVV10": [-5.82, -5.29], "HSE06+rVV10": [-6.12, -5.25]}}, "free_atom_moment_muB": {"r²SCAN+rVV10": 4.0, "HSE06+rVV10": 2.0, "rev-vdW-DF2": 3.47, "RPBE": 3.67}, "outcome": "A trap lies on the path, out of which the atom has to climb about 1.1 eV in r²SCAN+rVV10, more than the barrier from above. The highest hop stays outside the sheet, on one face, so the crossing itself is easier than the barrier. A negative barrier means that those single points put the top's structure under the landing's, so that they show no barrier at that structure. In its deepest minimum the guest has opened a bond of the sheet, and pushed one Mo 1.6 Å from its site. That minimum still counts, as each atom keeps at least half of its bonds.", "energies": {"barrier_from_above_eV": {"r²SCAN+rVV10": 0.25, "HSE06+rVV10": 0.44, "rev-vdW-DF2": -0.01, "RPBE": 0.05}, "binding_energy_eV": {"r²SCAN+rVV10": 4.39, "HSE06+rVV10": 5.08, "rev-vdW-DF2": 4.6, "RPBE": 3.67}, "top_over_the_free_atom_eV": {"r²SCAN+rVV10": -3.18, "HSE06+rVV10": -3.3, "rev-vdW-DF2": -3.32, "RPBE": -2.63}, "top_over_the_deepest_minimum_eV": {"r²SCAN+rVV10": 1.21, "HSE06+rVV10": 1.79, "rev-vdW-DF2": 1.29, "RPBE": 1.04}, "deepest_minimum_over_the_solid_metal_eV": {"r²SCAN+rVV10": 0.48}, "top_over_the_solid_metal_eV": {"r²SCAN+rVV10": 1.69}}, "agreement": {"barrier_from_above": "The 4 functionals span 0.45 eV (180% of r²SCAN+rVV10's value), and differ in sign.", "binding_energy": "The 4 functionals span 1.41 eV (32% of r²SCAN+rVV10's value), and agree on the sign.", "top_over_the_free_atom": "The 4 functionals span 0.69 eV (22% of r²SCAN+rVV10's value), and agree on the sign."}, "landing_from_above": {"height_A": 2.89, "nearest_neighbours_A": {"S": [2.42, 2.42, 2.42], "Mo": [2.9]}, "guest_hirshfeld_moment_muB": 1.8, "guest_bader_charge_e": 1.34, "largest_move_of_a_sheet_atom_A": 0.05, "cell_moment_muB": {"r²SCAN+rVV10": 2.0, "HSE06+rVV10": 2.0, "rev-vdW-DF2": 2.0, "RPBE": 2.0}, "about_the_moments": "On the finer k-mesh r²SCAN+rVV10 gives the cell 2.22 μB, so these moments, and the splitting of any levels, come partly from the coarser one.", "highest_filled_and_lowest_empty_level_from_the_upper_vacuum_eV": {"r²SCAN+rVV10": [-4.75, -4.47], "HSE06+rVV10": [-4.92, -4.32]}}, "deepest_minimum": {"height_A": 0.0, "nearest_neighbours_A": {"S": [2.39, 2.39, 2.58, 2.58, 2.69, 2.69], "Mo": [2.55, 2.65, 2.84]}, "guest_hirshfeld_moment_muB": 0.1, "guest_bader_charge_e": 1.52, "sheet_bonds_opened": ["Mo–S from 2.45 to 4.27 Å", "Mo–S from 2.45 to 4.27 Å"], "sheet_bonds_made": ["Mo–S from 4.16 to 2.54 Å", "Mo–S from 4.16 to 2.54 Å"], "largest_move_of_a_sheet_atom_A": 1.64, "cell_moment_muB": {"r²SCAN+rVV10": 0.0, "HSE06+rVV10": 0.0, "rev-vdW-DF2": 0.0, "RPBE": 0.0}, "highest_filled_and_lowest_empty_level_from_the_upper_vacuum_eV": {"r²SCAN+rVV10": [-5.82, -5.4], "HSE06+rVV10": [-6.17, -5.33]}}, "top_of_the_path": {"height_A": 2.6, "nearest_neighbours_A": {"S": [2.33, 2.39, 2.4], "Mo": [2.7]}, "guest_hirshfeld_moment_muB": 1.48, "guest_bader_charge_e": 1.35, "sheet_bonds_opened": ["Mo–S from 2.45 to 3.08 Å"], "largest_move_of_a_sheet_atom_A": 0.46, "cell_moment_muB": {"r²SCAN+rVV10": 2.0, "HSE06+rVV10": 2.0, "rev-vdW-DF2": 2.0, "RPBE": 2.0}, "highest_filled_and_lowest_empty_level_from_the_upper_vacuum_eV": {"r²SCAN+rVV10": [-5.02, -4.73], "HSE06+rVV10": [-5.24, -4.69]}, "energy_of_bending_the_sheet_alone_eV": 1.04}, "path": {"about": "From above to below, in r²SCAN+rVV10, without the finer mesh. Energies count from the landing from above, and the images' include the smearing's entropy.", "steps": [{"minimum_eV": 0.0, "height_A": 2.89, "nearest_neighbours_A": {"S": [2.42, 2.42, 2.42], "Mo": [2.9]}}, {"hop": "climbed", "top_eV": 0.43, "images_height_A": [2.9, 2.78, 2.6, 2.3, 2.08], "images_eV": [0.0, 0.18, 0.43, 0.24, 0.18], "images_cell_moment_muB": [2.0, 2.0, 2.0, 0.0, 0.0]}, {"minimum_eV": 0.18, "height_A": 2.08, "nearest_neighbours_A": {"S": [2.24, 2.35, 2.35], "Mo": [2.42]}}, {"hop": "climbed", "top_eV": 0.27, "images_height_A": [2.11, 2.09, 2.05, 1.93, 1.8], "images_eV": [0.2, 0.23, 0.27, 0.08, 0.0], "images_cell_moment_muB": [2.0, 0.0, 0.0, 0.0, 0.0]}, {"minimum_eV": 0.0, "height_A": 1.8, "nearest_neighbours_A": {"S": [2.31, 2.31, 2.38], "Mo": [2.33]}}, {"hop": "a copy of another by symmetry", "top_eV": 0.31, "images_height_A": [1.87, 2.04, 1.64, 1.15], "images_eV": [0.02, 0.27, 0.31, -0.15], "images_cell_moment_muB": [0.0, 0.0, 0.0, 0.0]}, {"minimum_eV": -0.15, "height_A": 1.14, "nearest_neighbours_A": {"S": [2.28, 2.4, 2.4, 2.41], "Mo": [2.42, 3.15, 3.15]}}, {"hop": "a copy of another by symmetry", "top_eV": 0.09, "images_height_A": [1.14, 1.15, 1.18, 1.16, 1.15], "images_eV": [-0.15, -0.07, 0.09, -0.05, -0.1], "images_cell_moment_muB": [0.0, 0.0, 0.0, 0.0, 0.0]}, {"minimum_eV": -0.1, "height_A": 1.16, "nearest_neighbours_A": {"S": [2.25, 2.44, 2.44, 2.48], "Mo": [2.48, 2.6, 3.06]}}, {"hop": "climbed", "top_eV": 0.19, "images_height_A": [1.16, 1.14, 1.04, 0.07, 0.0], "images_eV": [-0.1, -0.01, 0.19, -0.6, -0.71], "images_cell_moment_muB": [0.0, 0.0, 0.0, 0.0, 0.0]}, {"minimum_eV": -0.71, "height_A": 0.0, "nearest_neighbours_A": {"S": [2.39, 2.39, 2.58, 2.58, 2.69, 2.69], "Mo": [2.55, 2.65, 2.84]}}, {"hop": "a copy of another by symmetry", "top_eV": 0.19, "images_height_A": [-0.0, -0.07, -1.04, -1.14, -1.16], "images_eV": [-0.71, -0.6, 0.19, -0.01, -0.1], "images_cell_moment_muB": [0.0, 0.0, 0.0, 0.0, 0.0]}, {"minimum_eV": -0.1, "height_A": -1.16, "nearest_neighbours_A": {"S": [2.25, 2.44, 2.44, 2.48], "Mo": [2.48, 2.6, 3.06]}}, {"hop": "climbed", "top_eV": 0.09, "images_height_A": [-1.15, -1.16, -1.18, -1.15, -1.14], "images_eV": [-0.1, -0.05, 0.09, -0.07, -0.15], "images_cell_moment_muB": [0.0, 0.0, 0.0, 0.0, 0.0]}, {"minimum_eV": -0.15, "height_A": -1.14, "nearest_neighbours_A": {"S": [2.28, 2.4, 2.4, 2.41], "Mo": [2.42, 3.15, 3.15]}}, {"hop": "climbed", "top_eV": 0.31, "images_height_A": [-1.15, -1.64, -2.04, -1.87], "images_eV": [-0.15, 0.31, 0.27, 0.02], "images_cell_moment_muB": [0.0, 0.0, 0.0, 0.0]}, {"minimum_eV": 0.0, "height_A": -1.8, "nearest_neighbours_A": {"S": [2.31, 2.31, 2.38], "Mo": [2.33]}}, {"hop": "climbed", "top_eV": 0.27, "images_height_A": [-1.8, -1.93, -2.05, -2.08, -2.08], "images_eV": [0.0, 0.08, 0.27, 0.22, 0.18], "images_cell_moment_muB": [0.0, 0.0, 0.0, 0.0, 0.0]}, {"minimum_eV": 0.18, "height_A": -2.08, "nearest_neighbours_A": {"S": [2.24, 2.35, 2.35], "Mo": [2.42]}}, {"hop": "a copy of another by symmetry", "top_eV": 0.43, "images_height_A": [-2.08, -2.3, -2.6, -2.78, -2.9], "images_eV": [0.18, 0.24, 0.43, 0.18, 0.0], "images_cell_moment_muB": [0.0, 0.0, 2.0, 2.0, 2.0]}, {"minimum_eV": 0.0, "height_A": -2.89, "nearest_neighbours_A": {"S": [2.42, 2.42, 2.42], "Mo": [2.9]}}], "higher_paths_tops_eV": [0.66, 0.66]}, "structures": {"about": "Cartesian positions in Å, from r²SCAN+rVV10, of the guest and of 24 of the sheet's atoms about its way.", "cell": [[15.132, 8.737, 0.0], [-15.132, 8.737, 0.0], [0.0, 0.0, 17.0]], "empty": ["Mo 3.36 1.94 0.00", "Mo 0.00 1.94 0.00", "S 1.68 0.97 1.50", "S 1.68 0.97 -1.50", "S 0.00 3.88 1.50", "S 0.00 3.88 -1.50", "Mo -3.36 -3.88 0.00", "S -1.68 -4.85 1.50", "S -1.68 -4.85 -1.50", "Mo 0.00 -3.88 0.00", "Mo -1.68 -0.97 0.00", "S 0.00 -1.94 1.50", "S 0.00 -1.94 -1.50", "Mo 1.68 -0.97 0.00", "S 3.36 -1.94 1.50", "S 3.36 -1.94 -1.50", "Mo -5.04 -0.97 0.00", "S -3.36 -1.94 1.50", "S -3.36 -1.94 -1.50", "S -5.04 0.97 1.50", "S -5.04 0.97 -1.50", "Mo -3.36 1.94 0.00", "S -1.68 0.97 1.50", "S -1.68 0.97 -1.50"], "landing_from_above": ["Ti -1.68 -0.97 2.89", "Mo 3.38 1.95 0.01", "Mo 0.04 1.97 0.01", "S 1.71 0.99 1.50", "S 1.71 0.99 -1.49", "S 0.01 3.91 1.49", "S 0.01 3.90 -1.49", "Mo -3.37 -3.94 0.01", "S -1.68 -4.89 1.50", "S -1.68 -4.88 -1.49", "Mo 0.00 -3.94 0.01", "Mo -1.68 -0.97 -0.01", "S 0.02 -1.95 1.47", "S 0.03 -1.96 -1.47", "Mo 1.73 -0.95 0.01", "S 3.39 -1.94 1.49", "S 3.38 -1.94 -1.49", "Mo -5.09 -0.95 0.01", "S -3.38 -1.95 1.47", "S -3.39 -1.96 -1.47", "S -5.08 0.99 1.50", "S -5.07 0.98 -1.49", "Mo -3.41 1.97 0.01", "S -1.68 0.99 1.47", "S -1.68 1.00 -1.47"], "deepest_minimum": ["Ti 0.47 -0.07 0.00", "Mo 3.33 2.11 0.00", "Mo -0.02 2.42 0.00", "S 1.60 1.37 1.54", "S 1.60 1.37 -1.54", "S -0.01 4.22 1.56", "S -0.01 4.22 -1.56", "Mo -3.53 -3.95 0.00", "S -1.91 -4.94 1.57", "S -1.91 -4.94 -1.57", "Mo -0.38 -4.03 0.00", "Mo -1.95 -1.13 0.00", "S -0.17 -2.06 1.51", "S -0.17 -2.06 -1.51", "Mo 1.75 -2.61 0.00", "S 3.60 -2.19 1.52", "S 3.60 -2.19 -1.52", "Mo -5.10 -1.03 0.00", "S -3.54 -2.04 1.55", "S -3.54 -2.03 -1.55", "S -4.97 0.94 1.50", "S -4.97 0.94 -1.49", "Mo -3.28 1.93 0.00", "S -1.57 0.94 1.44", "S -1.57 0.94 -1.44"], "top_of_the_path": ["Ti -1.52 -1.05 2.63", "Mo 3.38 1.95 0.02", "Mo 0.03 2.00 0.02", "S 1.71 1.01 1.53", "S 1.69 0.97 -1.46", "S 0.00 3.94 1.50", "S 0.01 3.91 -1.50", "Mo -3.40 -3.94 0.02", "S -1.69 -4.89 1.52", "S -1.67 -4.86 -1.46", "Mo 0.03 -3.97 0.06", "Mo -1.82 -0.89 -0.05", "S 0.33 -2.14 1.75", "S -0.02 -1.93 -1.33", "Mo 1.77 -0.96 0.07", "S 3.46 -1.96 1.51", "S 3.38 -1.94 -1.48", "Mo -5.11 -0.95 -0.01", "S -3.42 -1.93 1.47", "S -3.44 -1.99 -1.49", "S -5.08 1.00 1.47", "S -5.08 0.98 -1.53", "Mo -3.42 1.99 -0.03", "S -1.73 1.04 1.47", "S -1.69 1.06 -1.50"]}, "notes_on_the_results": {"doubts": ["The finer k-mesh moved r²SCAN+rVV10's barrier from 0.43 to 0.25 eV, so it probably depends on the cell's size too. On that mesh the guest leaves a band partly filled, which at this coverage costs an energy that a lone atom wouldn't pay."]}, "run_times": ["relaxation with r²SCAN+rVV10 in our DFT code (3 atoms): 6 s on 8 vCPUs (AMD EPYC).", "starting structures, relaxed by the learned potential PET-MAD-S 1.6 (81 atoms): 42 s on 4 vCPUs (AMD EPYC).", "r²SCAN+rVV10 relaxations in our DFT code, with searches for lower electronic states, 22 runs (81 to 82 atoms): 99 to 4,459 s each on 16 vCPUs (AMD EPYC, Intel Xeon).", "a search for resting places and paths, by the learned potential PET-MAD-S 1.6 (82 atoms): 1,536 s on 8 vCPUs (AMD EPYC).", "r²SCAN+rVV10 climbing elastic band in our DFT code, with a search for lower electronic states at its top, 17 runs (82 atoms): 984 to 6,238 s each on 16 vCPUs (AMD EPYC, Intel Xeon, Intel Xeon 6975P-C).", "single points in our DFT code, with searches for lower electronic states, by r²SCAN+rVV10, rev-vdW-DF2, RPBE, 5 runs (1 to 82 atoms): 459 to 2,562 s each on 16 vCPUs (AMD EPYC, Intel Xeon, Intel Xeon 6975P-C).", "HSE06+rVV10 single point in our DFT code, started from r²SCAN+rVV10's, with searches for lower electronic states, 4 runs (1 to 82 atoms): 15 to 86 s each on one H100.", "single points in our DFT code, with searches for lower electronic states, by r²SCAN+rVV10 (81 atoms): 208 s on 16 vCPUs (Intel Xeon 6975P-C).", "r²SCAN+rVV10 single points of the free atom in our DFT code, from 2 starts of its spin, with searches for lower electronic states (1 atoms): 104 s on 8 vCPUs (AMD EPYC).", "rev-vdW-DF2 single points of the free atom in our DFT code, from 2 starts of its spin, with searches for lower electronic states (1 atoms): 72 s on 8 vCPUs (AMD EPYC).", "RPBE single points of the free atom in our DFT code, from 2 starts of its spin, with searches for lower electronic states (1 atoms): 42 s on 8 vCPUs (AMD EPYC).", "HSE06+rVV10 single points of the free atom in our DFT code, from 2 starts of its spin, with searches for lower electronic states (1 atoms): 213 s on 8 vCPUs (AMD EPYC).", "HSE06+rVV10 single point in our DFT code, started from r²SCAN+rVV10's, with searches for lower electronic states (81 atoms): 60 s on one H200.", "r²SCAN+rVV10 relaxation of the solid metal in our DFT code (2 atoms): 10 s on 8 vCPUs (AMD EPYC)."]}